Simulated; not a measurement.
{"formula": "TaCoNiPt", "space_group": "Pmmm", "property": "magnetic moments under pressure", "method": {"name": "r²SCAN, from cells of slightly less and more volume with the shape and atoms relaxed, at 0 K", "program": "dft", "known_error": "In our tests of r²SCAN on three strongly magnetic metals, the net moment's fall with pressure was within 12% of the measured one in two of them, but three times too small in YFe₂, and in 29 crystals whose d ln m/d ln V was 1 or more, another meta-GGA found no magnetic order in half, and typically differed by a factor of two in the rest."}, "notes": ["The values leave out spin–orbit coupling.", "The remaining notes are on the crystal's structure and ground state.", "r²SCAN puts the magnetic metals Cr, Fe and Co too low in energy beside many of their compounds, so one that has been made can seem unstable, most of all where that element is among its competing phases."], "caution": "The crystal's structure or ground state is in some doubt; see the notes after the results.", "values": {"log_moment_slope_with_log_volume": 9.33, "hydrostatic_bulk_modulus_GPa": 239}, "structure": {"cell": {"a": 3.639, "b": 3.742, "c": 3.877}, "sites": [["Ta", "1a", 0, 0, 0], ["Co", "1f", 0.5, 0.5, 0], ["Ni", "1d", 0.5, 0, 0.5], ["Pt", "1g", 0, 0.5, 0.5]], "relaxed_in": "r²SCAN", "starting_structure": "a calculated one from the Alexandria database"}, "ground_state": {"method": "r²SCAN", "program": "dft", "energy_above_hull_meV_per_atom": 55, "magnetic_order": "antiferromagnetic"}, "notes_on_the_results": {"notes": ["With 2% less and more volume (steps of 0.02 in ln V), and the shape and atoms relaxed, in the same magnetic order, the pressure changes by +5.01 and −4.55 GPa, which is a bulk modulus of 239 GPa. Each 1% of volume changes a by 0.38%, b by 0.37% and c by 0.24%.", "The integral of the spin density's size, which is 0.28 μB per atom, changes by −20.42% when squeezed and by +16.92% when stretched, so d ln m/d ln V is 9.33.", "The remaining notes are on the crystal's structure and ground state.", "DFT often gives a metal weak moments that the real one lacks, so this one's may not be real."]}, "run_times": {"this_property": ["r²SCAN relaxation in a fixed cell, 7 runs (8 atoms, 900 k-points, spin-polarised, 1 step): 17 to 38 s each on 16 vCPUs (AMD EPYC), summing to 3.0 min."]}}